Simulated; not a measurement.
{"formula": "La4Zn2In", "space_group": "R-3m", "property": "a calculation that gave no result", "of": {"calculation": "magnetocrystalline anisotropy", "settings": {"functional": "r2SCAN", "self-consistent": false}}, "method": {"name": "magnetocrystalline anisotropy, for the crystal as relaxed in r²SCAN", "program": "dft"}, "caution": "The crystal's structure or ground state is in some doubt; see the notes after the results.", "structure": {"cell": {"a": 5.307, "c": 25.651}, "sites": [["La", "6c", 0, 0, 0.1336], ["La", "6c", 0, 0, 0.3857], ["Zn", "6c", 0, 0, 0.2562], ["In", "3a", 0, 0, 0]], "relaxed_in": "r²SCAN", "starting_structure": "a calculated one from the Alexandria database"}, "ground_state": {"method": "r²SCAN", "program": "dft", "energy_above_hull_meV_per_atom": 95, "magnetic_order": "antiferromagnetic", "kind_of_order_is_decided_in_this_method": false}, "notes_on_the_results": {"notes": ["The anisotropy is not settled, since the spins' response to spin–orbit coupling could not be solved.", "The remaining notes are on the crystal's structure and ground state.", "The magnetic order is undecided, since the lowest states are too close to rank with confidence. DFT often gives a metal weak moments that the real one lacks, so this one's may not be real."]}, "run_times": {"this_calculation": ["r²SCAN single point with force-theorem magnetic anisotropy, stopped by an error (14 atoms, 98 k-points, spin-polarised): 55 s on 16 vCPUs (AMD EPYC)."]}}